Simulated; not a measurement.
{"fragment": "O2", "formula": "O2", "face": "ScSi(010)", "about": "Part of a network of reactions for the thermal atomic layer deposition of ScSi on itself. The slab was cut from the crystal at rev-vdW-DF2's lattice (a = 3.975, b = 9.870, c = 3.658 Å), and is 7.6 Å thick, with its lowest 50% of atoms held and Sc and Si outermost. In rev-vdW-DF2 it had the lowest surface energy of 26 endings of 9 low-index faces that aren't polar, each in its smallest cell, at chemical potentials midway between those of the film's equilibria with its two neighbouring solids. In rev-vdW-DF2's tests of this slab with Cl, CO and an adatom, a finer k-mesh than the energies' moved an energy of adsorption by up to 0.01 eV (0.6%), a wider cell (where the site was the same) by 0.007 eV (0.3%), and more held layers by 0.02 eV (1.1%), where the percentages are of those energies' mean size. Its low work function can bring the program's warning of density in the vacuum, but 7.5 Å more vacuum moved the energies of HN(CH₃)₂, CH₃ and Br by at most 0.001 eV (0.1% of their binding).", "method": "Plane-wave PAW DFT. rev-vdW-DF2 made the structures and vibrations, from starts that learned potentials proposed, and r²SCAN+rVV10, optB88-vdW and RPBE are single points on those structures. optB88-vdW is close kin to rev-vdW-DF2, so their agreement shows little, and RPBE has no dispersion, so it binds large fragments too weakly. A star marks what is adsorbed. Each fragment is alone in its cell on a clean face, where a film that grows is crowded and rough. Energies are electronic, with no zero-point energy unless they say so. The slab is Sc32Si32, with its lowest 32 atoms held, in a cell of 1.16 nm² by 22.5 Å, with a dipole correction. Its k-mesh is 2×2 shifted for structures and 3×3 for energies, which are extrapolated from a Gaussian smearing of 0.2 eV. Each energy had a search for lower electronic states. rev-vdW-DF2's also tested for a magnet, and the other methods have spin only where it found one. Free molecules and solids were relaxed in rev-vdW-DF2 too, in cells and meshes of their own, and each method has one cutoff for them and the slab. Atoms count as bonded within 1.22 times the sum of their covalent radii plus 0.1 Å, and hollows of different stacking aren't told apart. Wavenumbers are with the slab held still, so by the reduced mass the stretch of a bond to one of its atoms is too low, by up to about half where that atom is much the lighter.", "search": "The learned potential PET-MAD relaxed 40 starts, which were made by bringing the free molecule down onto the face, and as that could put its centre on the slab, 24 more that were docked. It then tried 16 changes to the lowest. Another learned potential relaxed 48 more starts. DFT relaxed 4 of the proposed structures.", "known_errors": ["Against 9 binding energies of H, O and small molecules on Ru, Rh and Ir, derived from measurements, the mean absolute error was 0.33 eV (29% of the mean size) in rev-vdW-DF2, 0.49 (43%) in r²SCAN+rVV10, 0.33 (29%) in optB88-vdW and 0.29 (25%) in RPBE. In rev-vdW-DF2, all of them were too strong. RPBE's error is mostly that of NH₃ and two alkanes, which it binds too weakly or not at all. In rev-vdW-DF2, 7 differences between them of over 0.2 eV (0.61 on average) were 25% off, and 100% had the right sign. So rev-vdW-DF2 missed our pass mark (0.2 eV and 25%, with differences under 50% off and 85% right in sign). Trends between faces are barely tested. No measured case had a halogen, a precursor or a large ligand, or was on Mo or a compound.", "A random 75 early fragments were searched again, about three times as hard and from another seed. In rev-vdW-DF2 that found a state over 0.1 eV lower (3% of a mean formation energy) in 6 of them, by at most 0.8 eV. The larger ones among them had had about 50 to 65 starts on PET-MAD, where later ones have 112."], "first_starts_that_became_something_else_on_PET-MAD": {"2 O*": 13}, "adsorption_energy_eV": {"reaction": "O2(g) → O2*", "unpaired_electrons_in_the_gas": 2, "rev-vdW-DF2": -4.02, "r²SCAN+rVV10": -3.98, "optB88-vdW": -4.17, "RPBE": -3.43, "range": "0.74 eV, 19% of their mean size (0.19 eV without RPBE)", "signs": "agree"}, "formation_energy_eV": {"reaction": "2 H2O(g) → O2* + 2 H2(g)", "rev-vdW-DF2": 0.83, "r²SCAN+rVV10": 0.99, "optB88-vdW": 0.6, "RPBE": 1.29, "range": "0.69 eV, 74% of their mean size (0.39 eV without RPBE)", "signs": "agree"}, "desorption": {"about": "Whole, by detailed balance with an ideal gas, assuming that every collision sticks with no barrier, on 15 sites a nm². It may react sooner. The adsorbate's atoms vibrate harmonically on a rigid slab, with imaginary modes and those under 50 cm⁻¹ raised to that, which understates the entropy of what is loosely bound.", "°C": [200, 300, 400], "rev-vdW-DF2_zero_point_change_on_adsorbing_eV": 0.04, "free_energy_of_adsorption_at_10_Pa_eV": {"rev-vdW-DF2": [-2.83, -2.59, -2.35], "r²SCAN+rVV10": [-2.79, -2.55, -2.32], "optB88-vdW": [-2.99, -2.75, -2.51], "RPBE": [-2.24, -2.0, -1.77]}, "log10_rate_constant_per_s": {"rev-vdW-DF2": [-26.0, -18.7, -13.5], "r²SCAN+rVV10": [-25.6, -18.3, -13.3], "optB88-vdW": [-27.7, -20.1, -14.7], "RPBE": [-19.8, -13.5, -9.1], "range": [7.9, 6.6, 5.6], "range_without_RPBE": [2.1, 1.8, 1.4]}}, "in_rev-vdW-DF2": {"bonded": "O to 1 Sc; O to 2 Sc", "bonds_to_the_slab_Å": {"O1–Sc(s)": [1.98], "O2–Sc(s)": [1.94, 2.36]}, "own_bonds_Å": {"O1–O2": 1.44}, "bader_charge_e": -1.25, "bader_charges_e": {"O1": -0.56, "O2": -0.69}, "work_function_eV": {"clean": 2.93, "with_it": 3.69}, "d_band_centre_of_the_bonded_atoms_when_clean_eV": 1.38, "largest_move_of_a_slab_atom_Å": 0.41, "wavenumbers_cm-1": "71 192 216 353 465 899", "poses_and_their_eV_above_it_on_the_structures_mesh": [["O to 1 Sc; O to 2 Sc", 0.0], ["O to 2 Sc; O to 1 Sc", 0.0], ["O to 1 Sc (×2)", 0.2], ["O to 2 Sc (×2)", 0.26]], "structure_Å": "O1 0.00 0.00 2.22; O2 0.91 0.98 1.71; Sc(s) -0.39 -0.44 0.34; Sc(s) 1.77 1.91 0.24"}, "run_times": ["a search for a fragment's poses with the learned potential PET-MAD (66 atoms): 201 s on 16 vCPUs (AMD EPYC).", "relaxations with a learned potential, and not DFT (66 atoms): 10 s on one shared H100.", "rev-vdW-DF2 relaxation of a slab, 5 runs (64 to 66 atoms): 64 to 146 s each on 16 vCPUs (AMD EPYC, Intel Xeon).", "rev-vdW-DF2 single point on a slab, with a search for lower electronic states, 3 runs (64 to 66 atoms): 38 to 219 s each on 16 vCPUs (AMD EPYC, Intel Xeon).", "r²SCAN+rVV10 single point on a slab, with a search for lower electronic states, 2 runs (64 to 66 atoms): 264 to 267 s each on 16 vCPUs (Intel Xeon).", "optB88-vdW single point on a slab, with a search for lower electronic states, 2 runs (64 to 66 atoms): 31 to 47 s each on 16 vCPUs (AMD EPYC).", "RPBE single point on a slab, with a search for lower electronic states, 2 runs (64 to 66 atoms): 39 to 60 s each on 16 vCPUs (AMD EPYC, Intel Xeon).", "rev-vdW-DF2 force constants of an adsorbate by finite differences in the DFT code (66 atoms): 307 s on 16 vCPUs (Intel Xeon)."]}